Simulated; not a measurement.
{"formula": "CrO3", "space_group": "Pnma", "property": "effective masses", "method": {"name": "r²SCAN+rVV10 without spin–orbit coupling or phonons, as the bare bands' conductivity masses, averaged over each edge's carriers at 300 K", "program": "The DFT code and BoltzTraP2 26.3.1"}, "notes": ["A carrier's mass is the harmonic mean over directions.", "The distance to the next band is the least at one k-point, among the states within 0.1 eV of the edge.", "Coordinates of k are in the reciprocal axes of the conventional cell.", "The remaining notes are on the crystal's structure and ground state.", "The gap in r²SCAN+rVV10 is typically 20 to 30% too narrow, by our tests."], "caution": "Some of these results are doubtful; see the notes after them.", "values": {"electron_mass_mₑ": 1.2, "electron_masses_by_direction_mₑ": {"along a": 0.58, "along c": 2.5, "along b": 3.3}, "electron_density_of_states_mass_mₑ": 1.6, "effective_density_of_conduction_states_at_300_K_per_cm3": 5e+19, "conduction_bottom_at": "Γ", "distance_to_the_next_conduction_band_eV": 0.07, "hole_mass_mₑ": 3.2, "hole_masses_by_direction_mₑ": {"along b": 1.5, "along c": 4.5, "along a": 35}, "hole_density_of_states_mass_mₑ": 10, "effective_density_of_valence_states_at_300_K_per_cm3": 8.2e+20, "valence_top_at": "zone-boundary point k = (0.5, 0, 0)", "distance_to_the_next_valence_band_eV": 0.0}, "structure": {"cell": {"a": 5.573, "b": 7.77, "c": 5.007}, "sites": [["Cr", "4c", 0.2366, 0.25, 0.0595], ["O", "4c", 0.0305, 0.25, 0.3165], ["O", "8d", 0.1988, 0.088, 0.8786]], "relaxed_in": "r²SCAN+rVV10", "starting_structure": "a calculated one from the Alexandria database"}, "ground_state": {"method": "r²SCAN+rVV10", "program": "dft", "energy_above_hull_meV_per_atom": 64, "magnetic_order": "none"}, "notes_on_the_results": {"notes": ["Two bands meet at the valence top, to within 5 meV.", "The gap of these bands, 1.57 eV, is well under HSE06's with spin–orbit coupling, 2.67, so their edges may be other states than the real ones, or have other shapes.", "The remaining notes are on the crystal's structure and ground state.", "Another structure of this formula, one from the Materials Project in space group Ama2, lies 21 meV per atom below the crystal."], "on_the_method": {"known_error": "We have no test on bands as narrow as its holes', whose masses depend strongly on the functional, and whose real carriers often hop as small polarons."}}, "run_times": {"this_property": ["r²SCAN+rVV10 single point with band energies, 5 runs (16 atoms, 54 k-points): from 6 s (bands at 54 k-points) to 13 s (bands at 320 k-points) on 16 vCPUs (AMD EPYC), summing to 53 s.", "r²SCAN+rVV10 single point with band energies (16 atoms, 54 k-points, bands at 1 k-point): 19 s on 4 vCPUs (Intel Xeon).", "BoltzTraP2, band interpolation and Boltzmann transport (16 atoms, 6 bands, 554 irreducible k-points): 5 s on 4 vCPUs (AMD EPYC).", "Together these used 16 vCPU-minutes."]}}